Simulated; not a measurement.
{"formula": "Cs2KNiBr6", "space_group": "P-3m1", "property": "Bader charges", "method": {"name": "r²SCAN+U+rVV10 (U = 2.4 eV on Ni), with Bader's analysis of the density", "program": "our DFT code", "known_error": "In our tests on over 100 crystals, our DFT code's and VASP's mean charges of an element differed by 0.01 e in the median, and by about 0.3 e at most, in perchlorates, where our DFT code's match a calculation with all the electrons."}, "notes": ["A Bader charge is not an oxidation state: in a salt it's usually smaller, and in an alloy it also counts how the atoms share the space.", "Our own script averages the atoms' charges, and gives any maximum of the density on a bond between two like atoms of a non-metal or metalloid to those atoms.", "Electrons between the atoms, as in an electride, count as an atom's unless the density has a maximum there.", "The remaining notes are on the crystal's structure and ground state.", "r²SCAN+U+rVV10 can choose the wrong magnetic order, or give one to a crystal that really has none."], "caution": "The crystal's structure or ground state is in some doubt; see the notes after the results.", "values": {"mean_charges_e": {"Cs": 0.85, "K": 0.83, "Ni": 0.99, "Br": -0.59}, "mean_basin_volumes_Å3": {"Cs": 37.3, "K": 21.5, "Ni": 11.0, "Br": 37.0}}, "structure": {"cell": {"a": 7.401, "c": 7.704}, "sites": [["Cs", "2d", "1/3", "2/3", 0.3118], ["K", "1a", 0, 0, 0], ["Ni", "1b", 0, 0, 0.5], ["Br", "6i", 0.1622, 0.8378, 0.6896]], "relaxed_in": "r²SCAN+U+rVV10 (U = 2.4 eV on Ni)", "starting_structure": "a calculated one from the Alexandria database"}, "ground_state": {"method": "r²SCAN+U+rVV10", "program": "our DFT code", "energy_above_hull_meV_per_atom": 107, "magnetic_order": "ferromagnetic", "kind_of_order_is_decided_in_this_method": false}, "notes_on_the_results": {"notes": ["The basins leave out 10% of the cell, where the density is under 0.001 electrons per bohr³.", "The remaining notes are on the crystal's structure and ground state.", "The magnetic order is undecided, since the lowest states are too close to rank with confidence.", "The crystal comes out as a metal with its U, which suits insulators: a U favours moments, and an order of charges or orbitals that would open a gap can be missed."]}, "run_times": {"this_property": ["Our DFT code, r²SCAN+U+rVV10 single point with Bader charges (10 atoms, 384 k-points, spin-polarised): 19 s on 16 vCPUs (AMD EPYC)."]}}